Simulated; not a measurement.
{"material": "amorphous SiO₂/largely crystalline HfO₂ with an oxide layer of 50% Al and 50% Ge", "family": "dipole layers between amorphous silica and largely crystalline hafnia", "design": {"dopant": "Ge", "codopant": "Al", "share": 50}, "added_cations_1e14_per_cm2": {"Al": 3.63, "Ge": 3.63}, "method": "Learned potentials made this structure. NEP89 quenched the two films, and PET-MAD relaxed them, and then, with every mass set to 25 u, melted the middle of the stack at 5000 K, held it at 3200 K for 4.5 ps, cooled it to 1400 K in 9 ps and then to 100 K, and relaxed it. r²SCAN at 500 eV (PAW, Γ point, dipole correction) then relaxed it for up to 12 steps, towards 0.12 eV/Å. Atoms tagged 0 stayed where the potentials put them, and those tagged 2 moved as one body. The undoped stacks' and crystalline oxides' values were calculated beforehand in the DFT code, with the same PAW files. A threshold shift is the vacuum step of a blank, which is the same stack with a layer of HfO₂, less this stack's.", "check_against_measurements": "This method missed its check: for six elements, differences between mean shifts were 0.32 V off, where 0.25 was allowed and predicting no change gives 0.44. That supports a large change's direction, and not its size. The other quantities are unchecked. Measured with Al alone, in other stacks: +40 mV for each 10¹⁴/cm² (Suarez-Segovia et al., IEEE Electron Device Letters), and +0.12 V for 0.56 nm of its oxide (Zheng et al., IEEE Transactions on Electron Devices, 2022). No measured shift was compared for Ge.", "limits": "There is no silicon channel, gate metal or fixed charge, and the layer was put at the interface by hand. The potentials have no explicit long-range electrostatics. PET-MAD's energies favour large dipoles more than r²SCAN's do, so it probably exaggerates differences between layers. The slab's free faces can set its gap. The melt's height is fixed by an assumed volume for each oxide, which the added thickness mostly repeats.", "note": "This is one small glass. Its step scatters from glass to glass by 0.6 to 1.2 V, depending on the layer, so only the mean of many is a prediction. A state's shares are as the DFT code divides it among the atoms, and another division would give other shares.", "zero_of_the_shifts": "The blank only adds HfO₂ to HfO₂, which should shift nothing, yet its vacuum step lies 0.26 ± 0.05 V from that of the stack with no layer, for an unknown cause. So the zero of these shifts is unsure by about that much, and those from the blank were mostly more negative than the measured ones.", "threshold_shift_of_all_cells_V": {"mean": 0.237, "standard_error": 0.084, "cells": 124, "mean_from_the_stack_with_no_layer": 0.502}, "r2SCAN": {"vacuum_step_hafnia_less_silica_eV": -2.653, "slab_gap_eV": 3.602, "highest_filled_state_shares": {"O": 0.95, "Si": 0.03, "Hf": 0.0, "Ge": 0.0, "Al": 0.01}, "lowest_empty_state_shares": {"O": 0.53, "Si": 0.0, "Hf": 0.22, "Ge": 0.23, "Al": 0.01}, "threshold_shift_V": 1.109, "largest_force_left_eV_per_angstrom": 0.065, "dopants": {"Al": {"effective_coordination_number": 4.29, "oxygen_bond_angstrom": 1.809, "share_of_its_oxygens_on_Si": 0.5, "share_of_its_oxygens_on_Hf": 0.61}, "Ge": {"effective_coordination_number": 3.97, "oxygen_bond_angstrom": 1.75, "share_of_its_oxygens_on_Si": 0.38, "share_of_its_oxygens_on_Hf": 0.62}}, "Si_O_Si_bridges": 35, "oxygens_on_one_Si": 25, "O_O_bonds": 0}, "structure_from_the_learned_potentials": {"cell_angstrom": [10.5, 10.5, 29.0], "elements": "O Si Si Si O O O Si O O O O O O O Si O O Si Si O O Si O O Si O O Si O Si O Si O Si O O O Si O O O O O Si Si O O O Si O O O O Si O O Si O O O O O Si O Si O Si Si Si O O O O O Hf O Hf O O Hf Hf Hf Hf Hf O O O Hf O O O O Hf O Hf O O O O O O O O O O O O O Hf O Hf Hf O Hf Hf O O O O Hf Hf O O O Hf O O Hf O Hf Hf Hf O O O Hf O O O O Hf O O Ge O Ge O Al O Ge O O O Al O O O O O Al O O Ge Al O", "tags": "1110101001101010110001001000111010000111111011110110101010000101001110101111211111112121212222212212122212221221222111112111222111222211221221211111111111111111111111", "positions_angstrom": [[1.353, 7.732, 13.576], [5.975, 8.918, 10.407], [1.66, 8.253, 12.019], [6.634, 8.382, 7.561], [6.917, 1.165, 12.059], [3.826, 2.789, 8.876], [5.276, 10.377, 10.606], [9.465, 2.589, 8.329], [0.504, 2.255, 7.865], [4.954, 5.894, 12.674], [8.948, 8.22, 13.054], [0.215, 10.23, 7.822], [6.608, 10.496, 14.429], [9.564, 5.928, 6.141], [4.944, 7.698, 10.218], [0.152, 10.073, 6.187], [1.327, 3.291, 10.965], [4.085, 5.013, 10.255], [8.408, 1.641, 5.892], [4.251, 2.934, 7.336], [5.741, 6.997, 7.563], [4.297, 1.33, 12.51], [5.97, 5.375, 7.484], [7.142, 5.053, 6.42], [6.904, 8.438, 11.669], [5.689, 0.572, 6.154], [8.088, 7.968, 7.018], [10.138, 7.206, 8.452], [0.398, 1.972, 10.87], [1.7, 5.055, 12.896], [4.87, 8.416, 14.874], [8.391, 1.663, 7.527], [5.014, 3.849, 9.664], [6.766, 9.087, 9.003], [2.854, 0.858, 6.2], [1.548, 0.157, 5.528], [4.211, 0.313, 5.484], [1.235, 0.866, 10.036], [10.274, 7.024, 10.05], [6.395, 6.1, 18.19], [4.35, 9.0, 13.505], [8.765, 0.522, 13.641], [2.684, 7.16, 11.429], [4.683, 4.481, 7.037], [10.183, 1.328, 13.884], [3.6, 1.853, 15.188], [2.84, 3.214, 15.152], [9.538, 2.281, 9.956], [3.076, 2.492, 6.275], [7.29, 1.229, 13.596], [0.447, 8.226, 10.913], [6.43, 4.784, 8.92], [8.764, 6.873, 10.646], [9.149, 4.119, 7.932], [8.088, 7.319, 12.035], [2.651, 0.53, 7.81], [2.067, 5.768, 15.874], [9.586, 7.378, 6.918], [9.504, 0.503, 5.493], [8.792, 3.213, 5.493], [6.974, 1.133, 5.303], [5.639, 2.729, 10.632], [6.045, 9.573, 6.648], [5.447, 1.299, 11.386], [5.433, 1.809, 7.191], [8.686, 4.574, 6.438], [0.249, 1.41, 12.381], [1.421, 1.617, 18.97], [0.766, 4.667, 11.591], [1.196, 0.878, 8.444], [7.188, 2.716, 14.189], [10.424, 8.464, 6.021], [0.776, 8.343, 16.498], [9.636, 6.335, 17.917], [8.316, 2.892, 19.911], [5.978, 5.959, 14.333], [10.134, 1.423, 21.881], [2.979, 4.45, 19.594], [5.16, 8.115, 19.89], [6.136, 3.181, 18.018], [6.848, 3.366, 16.138], [9.715, 4.432, 18.986], [10.161, 9.441, 19.602], [6.775, 9.478, 19.643], [6.634, 5.202, 23.27], [8.408, 8.082, 19.981], [4.885, 9.154, 23.634], [5.824, 0.264, 18.392], [4.885, 7.786, 22.164], [8.59, 9.262, 15.679], [3.129, 3.951, 21.684], [6.633, 6.669, 21.875], [10.137, 3.951, 21.687], [10.133, 5.2, 23.273], [3.132, 1.422, 21.879], [8.758, 1.652, 18.247], [4.881, 3.904, 23.635], [1.386, 9.15, 23.636], [0.394, 0.347, 14.984], [10.133, 6.67, 21.88], [2.66, 1.219, 18.024], [1.386, 3.903, 23.647], [1.383, 1.093, 23.697], [8.383, 1.097, 23.695], [6.532, 8.006, 14.635], [8.38, 6.348, 23.694], [6.641, 3.949, 21.687], [4.885, 1.095, 23.689], [4.82, 5.352, 20.028], [4.884, 2.536, 22.163], [6.641, 9.199, 21.681], [4.544, 1.879, 18.225], [1.383, 7.785, 22.161], [1.382, 6.347, 23.694], [8.384, 7.787, 22.162], [1.162, 6.856, 17.755], [7.624, 1.342, 16.638], [0.136, 2.41, 18.296], [8.59, 3.673, 17.48], [0.954, 7.953, 19.428], [10.134, 10.447, 23.267], [6.681, 10.002, 16.526], [1.149, 5.126, 19.005], [8.193, 5.477, 19.765], [3.135, 6.671, 21.88], [6.636, 10.45, 23.266], [10.136, 9.199, 21.68], [8.376, 0.213, 19.678], [6.575, 4.255, 19.637], [1.839, 2.774, 20.032], [1.383, 2.538, 22.17], [8.386, 2.54, 22.168], [3.133, 10.446, 23.266], [8.389, 3.905, 23.645], [9.913, 10.381, 17.698], [2.154, 9.754, 12.127], [3.132, 5.199, 23.271], [6.637, 1.421, 21.876], [3.495, 3.797, 17.78], [4.885, 6.347, 23.697], [8.387, 9.153, 23.637], [8.984, 4.502, 13.9], [3.133, 9.198, 21.679], [0.971, 0.356, 19.843], [4.226, 6.465, 11.221], [4.928, 1.802, 16.109], [1.293, 6.123, 14.25], [9.759, 4.412, 12.113], [7.9, 9.142, 14.043], [4.779, 2.733, 20.036], [10.253, 9.675, 16.099], [7.254, 8.549, 17.88], [5.151, 4.492, 15.61], [9.894, 2.782, 14.481], [3.419, 10.397, 13.068], [3.264, 6.471, 18.285], [2.98, 0.554, 14.641], [7.613, 5.999, 12.904], [10.164, 5.776, 14.722], [4.862, 9.342, 16.2], [3.43, 4.581, 16.116], [4.408, 6.919, 15.232], [7.572, 5.037, 15.327], [4.882, 6.732, 18.873], [8.04, 6.925, 18.573], [0.66, 5.706, 10.358]]}, "structure_after_r2SCAN": {"cell_angstrom": [10.5, 10.5, 29.0], "elements": "O Si Si Si O O O Si O O O O O O O Si O O Si Si O O Si O O Si O O Si O Si O Si O Si O O O Si O O O O O Si Si O O O Si O O O O Si O O Si O O O O O Si O Si O Si Si Si O O O O O Hf O Hf O O Hf Hf Hf Hf Hf O O O Hf O O O O Hf O Hf O O O O O O O O O O O O O Hf O Hf Hf O Hf Hf O O O O Hf Hf O O O Hf O O Hf O Hf Hf Hf O O O Hf O O O O Hf O O Ge O Ge O Al O Ge O O O Al O O O O O Al O O Ge Al O", "tags": "1110101001101010110001001000111010000111111011110110101010000101001110101111211111112121212222212212122212221221222111112111222111222211221221211111111111111111111111", "positions_angstrom": [[1.152, 7.913, 13.542], [5.86, 9.03, 10.332], [1.567, 8.413, 12.005], [6.634, 8.382, 7.561], [6.74, 1.244, 12.102], [3.826, 2.789, 8.876], [5.222, 10.517, 10.469], [9.465, 2.589, 8.329], [0.504, 2.255, 7.865], [4.836, 6.053, 12.606], [8.737, 8.505, 13.092], [0.215, 10.23, 7.822], [6.385, 10.777, 14.524], [9.564, 5.928, 6.141], [4.779, 7.851, 10.134], [0.152, 10.073, 6.187], [1.24, 3.388, 11.051], [4.04, 5.119, 10.171], [8.408, 1.641, 5.892], [4.251, 2.934, 7.336], [5.741, 6.997, 7.563], [4.121, 1.449, 12.363], [5.97, 5.375, 7.484], [7.142, 5.053, 6.42], [6.718, 8.554, 11.632], [5.689, 0.572, 6.154], [8.088, 7.968, 7.018], [10.138, 7.206, 8.452], [0.352, 2.046, 10.87], [1.542, 5.191, 12.98], [4.692, 8.632, 14.969], [8.391, 1.663, 7.527], [4.987, 3.926, 9.638], [6.766, 9.087, 9.003], [2.854, 0.858, 6.2], [1.548, 0.157, 5.528], [4.211, 0.313, 5.484], [1.215, 0.953, 10.044], [10.22, 7.137, 10.06], [6.169, 6.645, 18.251], [4.131, 9.272, 13.652], [8.551, 0.755, 13.71], [2.612, 7.292, 11.506], [4.683, 4.481, 7.037], [9.989, 1.548, 13.864], [3.314, 2.186, 15.353], [2.582, 3.558, 15.356], [9.503, 2.329, 9.956], [3.076, 2.492, 6.275], [7.075, 1.464, 13.625], [0.406, 8.375, 10.853], [6.43, 4.784, 8.92], [8.719, 7.078, 10.697], [9.149, 4.119, 7.932], [7.967, 7.56, 12.037], [2.651, 0.53, 7.81], [1.856, 6.143, 15.918], [9.586, 7.378, 6.918], [9.504, 0.503, 5.493], [8.792, 3.213, 5.493], [6.974, 1.133, 5.303], [5.606, 2.857, 10.654], [6.045, 9.573, 6.648], [5.323, 1.4, 11.318], [5.433, 1.809, 7.191], [8.686, 4.574, 6.438], [0.09, 1.511, 12.381], [1.22, 2.162, 19.034], [0.657, 4.773, 11.644], [1.196, 0.878, 8.444], [6.957, 2.962, 14.187], [10.424, 8.464, 6.021], [0.552, 8.792, 16.584], [9.424, 6.849, 17.983], [8.09, 3.445, 19.969], [5.816, 6.205, 14.266], [9.927, 2.028, 21.946], [2.786, 5.005, 19.641], [4.955, 8.674, 19.965], [5.947, 3.655, 18.048], [6.644, 3.709, 16.13], [9.484, 4.96, 19.0], [9.958, 9.984, 19.657], [6.58, 10.031, 19.714], [6.427, 5.807, 23.334], [8.207, 8.625, 20.065], [4.678, 9.759, 23.698], [5.577, 0.759, 18.474], [4.678, 8.391, 22.228], [8.339, 9.602, 15.784], [2.923, 4.556, 21.748], [6.427, 7.274, 21.94], [9.93, 4.556, 21.751], [9.926, 5.805, 23.337], [2.925, 2.027, 21.943], [8.544, 2.168, 18.3], [4.674, 4.509, 23.699], [1.18, 9.755, 23.7], [0.21, 0.623, 15.003], [9.926, 7.275, 21.944], [2.444, 1.784, 18.055], [1.179, 4.508, 23.711], [1.176, 1.698, 23.761], [8.177, 1.702, 23.76], [6.332, 8.237, 14.624], [8.173, 6.953, 23.758], [6.434, 4.554, 21.751], [4.678, 1.7, 23.753], [4.62, 5.92, 20.105], [4.678, 3.141, 22.227], [6.434, 9.804, 21.745], [4.344, 2.399, 18.321], [1.176, 8.39, 22.225], [1.176, 6.952, 23.758], [8.178, 8.392, 22.226], [0.978, 7.35, 17.837], [7.413, 1.76, 16.705], [-0.084, 2.934, 18.396], [8.385, 4.136, 17.51], [0.732, 8.485, 19.495], [9.927, 11.052, 23.331], [6.422, 10.445, 16.597], [0.935, 5.625, 19.065], [7.962, 6.009, 19.806], [2.929, 7.276, 21.944], [6.429, 11.055, 23.33], [9.929, 9.804, 21.744], [8.177, 0.762, 19.756], [6.351, 4.784, 19.664], [1.673, 3.312, 20.09], [1.176, 3.143, 22.234], [8.179, 3.145, 22.232], [2.926, 11.052, 23.33], [8.182, 4.51, 23.709], [9.691, 10.874, 17.745], [2.026, 9.918, 12.148], [2.926, 5.804, 23.335], [6.431, 2.026, 21.94], [3.368, 4.361, 17.849], [4.679, 6.952, 23.761], [8.18, 9.758, 23.701], [8.802, 4.726, 13.842], [2.926, 9.804, 21.743], [0.78, 0.89, 19.897], [4.115, 6.586, 11.129], [4.677, 2.084, 16.222], [1.102, 6.336, 14.263], [9.623, 4.557, 12.095], [7.7, 9.393, 14.127], [4.589, 3.308, 20.105], [9.99, 10.08, 16.176], [7.07, 9.069, 17.985], [4.956, 4.738, 15.547], [9.694, 3.008, 14.438], [3.233, 10.643, 13.101], [3.033, 7.039, 18.407], [2.786, 0.951, 14.611], [7.491, 6.229, 12.891], [9.969, 5.982, 14.706], [4.701, 9.525, 16.323], [3.269, 5.014, 16.124], [4.239, 7.112, 15.266], [7.394, 5.307, 15.283], [4.672, 7.294, 18.945], [7.833, 7.458, 18.644], [0.597, 5.826, 10.426]]}, "run_times": ["melt and quench of 2 cells with the learned potential PET-MAD, 64 runs (166 atoms): 2,075 to 5,449 s each on 4 vCPUs (AMD EPYC, Intel Xeon).", "r²SCAN relaxation, 128 runs (166 atoms): 101 to 726 s each on 16 vCPUs (AMD EPYC, Intel Xeon).", "HSE06 single point, 4 runs (166 atoms): 355 to 490 s each on 16 vCPUs (AMD EPYC)."]}